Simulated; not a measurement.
{"material": "amorphous Ge₄₃Sb₂₃Te₃₄", "family": "infrared chalcogenide glasses", "design": {"base": "Ge", "second": "Te", "second_percent": 34, "third": "Sb", "third_percent": 23, "fourth": null, "fourth_percent": 0}, "nominal_atomic_percent": {"Ge": 43.0, "Sb": 23.0, "Te": 34.0}, "method": "One cell of this glass, which learned potentials quenched from the melt and DFT then relaxed. One cell's values scatter about the glass's. The melts were cooled under a load, which was chosen to bring six trial glasses near their measured densities. So fast a quench leaves more disorder than a real glass has, and the composition may really crystallise or unmix. VASP then calculated the cells in r²SCAN+rVV10 at one k-point, without spin. A cell counts as relaxed if no force is over 0.15 eV/Å. A learned potential proposes how the ions follow a strain or a field, and directions in which it slides are pinned. That can leave one cell's modulus a fifth too high. The moduli are Voigt's averages, an upper bound. Neighbours are counted within 0.4 Å of the sum of their covalent radii but not across four-membered rings, and their means are over the atoms. The mean bond length averages each kind of bond's median. The formation energy is from the elements' crystals and molecules, whose runs had their own cutoff and k-meshes, with no correction. The electrons' responses are plain r²SCAN's. The spectrum is of independent electrons on a finer mesh, with the empty bands raised by HSE06's shift. Tauc's line is fitted where α is 100,000 to 400,000 per cm. The index is at 1550 nm, from that spectrum alone. The index leaves out the defects' absorption, below the Tauc gap or under 0.25 eV in r²SCAN. A nearly gapless cell's index can be a fifth from the others'.", "check_against_measurements": {"summary": "Against measurements on chalcogenide films and glasses, this method's mean error, and its root-mean-square error in a change, were: density 3% low and 4% (32 cases, and 1 with no value); Young's modulus 14% low and 20% (32 cases); index 7% high and 11% (18 cases); dielectric constant κ 4% high and 24% (8 cases, and 2 with no value); Tauc gap 22% low and 29% (27 cases). Over amorphous materials of all sorts, they were 1% high and 2% for 50 bond lengths, and 1% high and 13% for 53 coordination numbers. Between like materials the Tauc gap did no better than predicting no change. There were too few cases to judge dielectric constant κ. No formation energy or thermal conductivity was compared.", "properties": {"density": {"bar": "met", "least_change_taken_as_resolved": "10%"}, "Young's modulus": {"bar": "missed, with an error in a change of 20%, against a bar of 13% and 44% for predicting no change", "least_change_taken_as_resolved": "22%"}, "refractive index": {"bar": "missed, with an error in a change of 11%, against a bar of 3.5% and 22% for predicting no change", "least_change_taken_as_resolved": "13%"}, "mean bond length": {"bar": "missed, with an error in a change of 2.7% among films, against a bar of 2% and 22% for predicting no change", "least_change_taken_as_resolved": "4%"}, "mean coordination number": {"bar": "missed, with an error in a change of 13% (15% among films), against a bar of 10% and 69% for predicting no change", "least_change_taken_as_resolved": "17%"}}, "failed": {"Tauc gap, between like materials": "an error in a change of 29%, against a bar of 9% and 24% for predicting no change"}}, "atoms_in_the_cell": {"Ge": 42, "Sb": 22, "Te": 33}, "density_g_per_cm3": 5.74, "youngs_modulus_gpa": 39.119, "mean_coordination": 3.093, "mean_bond_length_angstrom": 2.662, "formation_energy_ev_per_atom": 0.072, "refractive_index": 5.087, "bulk_modulus_gpa": 27.527, "shear_modulus_gpa": 15.485, "hse06_gap_between_levels_at_gamma_ev": 0.378, "failures": ["It gave no response to a field. Its gap in r²SCAN is under 0.25 eV, which is too narrow for a finite field."], "structure_from_the_learned_potential": {"cubic_cell_side_angstrom": 14.281, "positions_angstrom": {"Ge": [[5.477, 7.734, 8.343], [1.549, 7.736, 12.987], [1.217, 12.165, 3.02], [7.441, 4.894, 7.397], [13.172, 1.452, 9.259], [7.262, 7.374, 4.588], [12.139, 7.505, 5.348], [6.087, 7.189, 10.668], [6.448, 13.205, 12.861], [7.508, 0.728, 1.673], [7.526, 7.348, 7.022], [8.011, 1.596, 4.008], [1.692, 3.527, 12.148], [4.385, 9.92, 8.278], [11.442, 2.351, 7.756], [5.032, 5.13, 11.587], [13.875, 14.106, 5.823], [8.213, 12.295, 10.947], [13.504, 7.161, 14.027], [2.381, 14.11, 10.904], [2.548, 2.207, 10.227], [4.517, 12.861, 11.172], [3.833, 6.108, 7.572], [1.645, 9.612, 11.263], [5.083, 4.008, 7.409], [5.839, 4.73, 13.974], [9.996, 13.834, 10.056], [1.216, 10.5, 1.129], [1.156, 8.539, 9.051], [7.311, 2.659, 0.138], [14.051, 11.176, 11.677], [3.937, 10.471, 10.669], [3.003, 7.415, 5.656], [4.618, 2.699, 5.245], [9.599, 8.539, 7.929], [12.038, 10.231, 10.367], [13.465, 13.61, 8.162], [2.619, 5.796, 11.733], [11.213, 7.278, 1.025], [8.54, 9.384, 3.88], [8.276, 5.458, 3.223], [5.186, 11.225, 2.176]], "Sb": [[5.147, 2.894, 9.909], [12.943, 1.337, 2.018], [1.221, 6.231, 4.009], [11.258, 3.207, 12.204], [12.193, 1.878, 5.159], [12.033, 0.536, 11.523], [6.08, 11.666, 7.222], [2.126, 0.409, 6.409], [8.136, 11.447, 0.202], [1.325, 0.333, 1.883], [9.571, 13.921, 0.317], [8.766, 4.304, 9.711], [3.702, 4.556, 1.307], [1.073, 2.611, 8.074], [9.555, 5.85, 13.648], [0.683, 13.479, 12.885], [11.139, 4.987, 8.159], [2.168, 9.703, 6.831], [11.451, 13.171, 2.381], [13.758, 2.711, 13.595], [13.022, 4.577, 10.344], [1.693, 5.932, 9.19]], "Te": [[11.352, 12.113, 8.509], [2.178, 2.244, 4.129], [5.599, 13.843, 8.972], [8.991, 3.893, 5.51], [3.467, 11.833, 4.24], [12.952, 8.673, 8.335], [6.036, 0.508, 5.385], [9.636, 3.457, 1.064], [13.188, 10.444, 14.114], [2.814, 11.87, 13.864], [12.296, 6.96, 11.697], [7.192, 6.837, 0.602], [7.888, 10.429, 9.017], [7.446, 1.333, 12.122], [13.906, 5.159, 6.016], [8.68, 7.041, 10.704], [7.392, 11.724, 3.706], [2.658, 8.275, 1.017], [9.746, 10.57, 12.272], [1.492, 12.579, 8.886], [3.342, 2.331, 13.824], [5.225, 13.827, 1.158], [5.794, 3.835, 3.159], [14.148, 4.863, 1.002], [9.109, 1.239, 8.244], [13.921, 8.524, 3.572], [5.517, 9.153, 12.277], [10.383, 9.87, 5.625], [10.109, 14.155, 4.773], [4.87, 8.059, 3.879], [13.639, 11.724, 4.797], [10.118, 9.61, 1.742], [11.012, 6.013, 3.31]]}}, "structure_relaxed_by_dft": {"cubic_cell_side_angstrom": 14.22, "positions_angstrom": {"Ge": [[5.439, 7.71, 8.248], [1.625, 7.668, 12.927], [1.284, 12.048, 3.096], [7.377, 4.802, 7.298], [13.032, 1.463, 9.424], [7.232, 7.356, 4.49], [12.198, 7.361, 5.459], [6.023, 7.169, 10.572], [6.541, 13.084, 12.415], [7.441, 0.883, 1.677], [7.5, 7.265, 6.935], [8.107, 1.534, 4.058], [1.646, 3.482, 12.116], [4.282, 9.862, 8.153], [11.426, 2.323, 7.731], [4.944, 5.125, 11.447], [13.824, 14.119, 5.835], [8.263, 12.2, 10.76], [13.537, 7.12, 13.993], [2.395, 14.056, 10.914], [2.517, 2.2, 10.209], [4.514, 12.781, 10.955], [3.759, 6.111, 7.481], [1.649, 9.534, 11.231], [4.981, 4.018, 7.313], [5.82, 4.763, 13.821], [9.965, 13.817, 9.96], [1.415, 10.358, 1.214], [1.108, 8.475, 9.01], [7.289, 2.719, 0.035], [14.007, 11.12, 11.722], [3.905, 10.401, 10.572], [2.991, 7.432, 5.56], [4.633, 2.793, 5.115], [9.558, 8.426, 7.914], [11.91, 10.223, 10.463], [13.425, 13.631, 8.209], [2.537, 5.73, 11.604], [11.246, 7.223, 1.142], [8.621, 9.348, 3.897], [8.256, 5.463, 3.072], [5.218, 11.408, 2.405]], "Sb": [[5.103, 2.901, 9.809], [12.748, 1.109, 1.97], [1.324, 6.185, 3.85], [11.184, 3.119, 12.188], [12.232, 1.967, 5.072], [11.872, 0.361, 11.697], [5.997, 11.572, 7.067], [2.157, 0.412, 6.397], [7.744, 11.549, 0.157], [1.216, 0.195, 1.784], [9.428, 13.878, 0.384], [8.678, 4.271, 9.626], [3.535, 4.557, 1.079], [0.995, 2.618, 8.117], [9.634, 5.842, 13.552], [0.824, 13.344, 12.996], [11.115, 4.981, 8.153], [2.032, 9.67, 6.752], [11.227, 12.929, 2.457], [13.719, 2.512, 13.473], [12.934, 4.627, 10.356], [1.598, 5.831, 9.023]], "Te": [[11.344, 12.067, 8.481], [2.213, 2.259, 4.173], [5.423, 13.818, 8.71], [8.933, 3.798, 5.329], [3.477, 12.03, 4.521], [12.797, 8.644, 8.409], [6.044, 0.621, 5.408], [9.691, 3.4, 0.93], [13.296, 10.294, 14.207], [3.009, 11.781, 13.897], [12.14, 7.0, 11.728], [7.194, 6.882, 0.501], [7.752, 10.305, 8.957], [7.478, 1.322, 11.982], [14.027, 4.976, 5.89], [8.63, 7.022, 10.579], [7.545, 11.728, 3.8], [2.835, 8.112, 1.001], [9.68, 10.633, 12.338], [1.475, 12.515, 8.895], [3.348, 2.188, 13.747], [5.135, 14.008, 1.527], [5.551, 4.175, 3.071], [13.865, 4.691, 1.0], [9.027, 1.258, 8.162], [13.862, 8.425, 3.571], [5.524, 9.14, 12.194], [10.48, 9.764, 5.64], [10.116, 14.096, 4.869], [4.895, 8.405, 3.99], [13.57, 11.73, 4.826], [10.007, 9.507, 1.644], [10.993, 5.885, 3.413]]}}, "run_times": ["melt and quench on a learned NEP in LAMMPS, and an anneal on PET-MAD-S 1.6, 6 runs (97 to 103 atoms): 723 to 1,480 s each on 4 vCPUs (AMD EPYC, Intel Xeon).", "r²SCAN+rVV10 relaxation in VASP, 6 runs (97 to 103 atoms): 482 to 1,151 s each on 16 vCPUs (AMD EPYC, Intel Xeon).", "a step, with no result, 4 runs: 81 to 241 s each on 16 vCPUs (AMD EPYC, Intel Xeon).", "r²SCAN+rVV10 elastic constants in VASP, 6 runs (97 to 103 atoms): 802 to 1,581 s each on 16 vCPUs (AMD EPYC).", "HSE06 levels in VASP, 4 runs (97 to 103 atoms): 167 to 234 s each on 16 vCPUs (AMD EPYC, Intel Xeon).", "r²SCAN optical spectrum in VASP, 4 runs (97 to 103 atoms): 356 to 503 s each on 16 vCPUs (AMD EPYC, Intel Xeon)."]}